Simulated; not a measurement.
{"formula": "AcMgPtZn2", "space_group": "Imm2", "property": "optical response and colour of a metal", "method": {"name": "r²SCAN", "program": "dft", "known_error": "In our tests on 21 metals, its reflectance near 633 nm missed the measured one by 4 percentage points in the median, but by 19 to 28 in copper, TiN and AuAl₂, and in an earlier test by 38 in VN."}, "notes": ["The spectrum is that of independent particles, without local fields or spin–orbit coupling. The free electrons' damping isn't calculated, but taken as 0.1 eV. The transitions between bands are smeared by 0.1 eV, and their lifetimes, which would smooth peaks and dips, are left out.", "A reflectance is a flat surface's at normal incidence, and the colour is that of its mirror reflection in daylight. They and ε are means over polarisations. The film is free-standing and has that mean ε, and the sunlight is AM1.5G. The sphere is far smaller than the wavelength, and a value for a range is a mean over photon energy.", "The lowest plasmon is taken as the first energy at which ε₁ rises through zero with an ε₂ under 2, or under 5 if that zero is sharp. The strongest peak of energy loss can lie far higher. Over 8 eV ε₁ often grazes zero, so the plasmon can be many eV wide, and another zero could have counted. Its energy hasn't been tested against measurement."], "structure": {"cell": {"a": 4.181, "b": 4.272, "c": 12.07}, "sites": [["Ac", "2a", 0, 0, 0], ["Mg", "2b", 0, 0.5, 0.2407], ["Pt", "2a", 0, 0, 0.6], ["Zn", "2a", 0, 0, 0.3814], ["Zn", "2b", 0, 0.5, 0.7423]], "relaxed_in": "r²SCAN", "starting_structure": "a calculated one from the Alexandria database"}, "values": {"unscreened_plasma_energy_of_free_electrons_eV": 5.32, "least_unscreened_plasma_energy_over_polarisations_eV": 4.81, "polarisation_of_plasmon_and_onset": "along b", "lowest_plasmon_eV": 11.96, "interband_onset_eV": null, "reflectance_percent": {"450 nm": 56, "550 nm": 56, "633 nm": 72, "650 nm": 73}, "permittivity_at_633_nm": {"ε1": -12, "ε2": 10}, "interband_ε2": {"0.5 eV": 77, "0.75 eV": 68, "1 eV": 46, "1.25 eV": 30, "1.5 eV": 22, "2 eV": 9.4, "3 eV": 9.1, "5 eV": 4.2}, "plasmonic_quality_−ε1/ε2_at_633_nm": 1.2, "colour_CIELAB": {"L*": 82, "a*": 7, "b*": 4, "C*": 8}, "sunlight_absorbed_by_an_opaque_piece_percent": 30, "daylight_through_a_10_nm_film_percent": 35, "width_of_hyperbolic_range_eV": 0.0, "absorption_of_a_small_sphere_in_water_um2_per_um3": {"400 to 700 nm": 23, "700 to 1350 nm": 3.5}, "mean_interband_ε2_from_800_to_2500_nm": 47}, "ground_state": {"method": "r²SCAN", "program": "dft", "energy_above_hull_meV_per_atom": 40, "magnetic_order": "none"}, "notes_on_the_results": {"notes": ["The free electrons' plasma energy is 5.32 eV (5.5 along a, 5.6 along b and 4.8 along c). The plasmon is given for light polarised along b, where the crystal conducts best. With the transitions between bands, the lowest plasmon lies at 11.96 eV, where that polarisation's ε₁ rises through zero and ε₂, with the free electrons' part, is 0.94.", "For light polarised along b, the ε₂ of the transitions between bands is already over 1 at 0.3 eV, the lowest energy that is looked at, so no onset is given. A clear window, in which it stays under 1 just above the plasmon, is looked for only where the plasmon lies under 5 eV.", "At 633 nm, depending on the polarisation, it reflects 75% along a, 73% along b and 67% along c, a contrast of 8 points.", "The absorption of a small sphere of it in water has no strong, clear peak between 0.5 and 5 eV, but rises to 120 μm² per μm³ by 5 eV. The sphere's plasmon needs ε₁ near −3.5 and a small ε₂."]}, "run_times": {"this_property": ["r²SCAN single point with independent-particle optics (5 atoms, 540 k-points, 49 empty bands): 12 min on 4 vCPUs (AMD EPYC)."]}}